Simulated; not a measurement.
{"formula": "Co3FeS8", "space_group": "R-3", "property": "magnetic ground state among collinear orders", "method": {"name": "r²SCAN", "program": "dft", "known_error": "On metals of V to Ni other than oxides and halides in our tests, it told rightly whether a magnet has a net moment or is an antiferromagnet in 82 of 96, made strong magnets' net moments 14% too large on average, and gave moments to 13 of 22 that have no magnetic order. Its competing phases and elements may have used any of our builds. Put on one zero, their energies agreed within 0.13 meV per atom in nine of ten, but about one magnetic run in fifty ended in another state."}, "notes": ["The moments are spins alone, and a site's is that within a sphere whose radius is about 0.4 of its atom's shortest bond.", "The polarisation is averaged over about 0.1 eV.", "Without a U, r²SCAN can turn an insulating sulfide or selenide with moments into a metal, as r²SCAN did GaV₄S₈ in our tests, though most such metals had no gap in HSE06 either.", "r²SCAN can give a metal moments that are too large, or that the real one lacks, and can choose the wrong order."], "caution": "Some of these results are doubtful; see the notes after them.", "structure": {"cell": {"a": 7.771, "c": 9.527}, "sites": [["Co", "9d", 0.5, 0, 0.5], ["Fe", "3b", 0, 0, 0.5], ["S", "6c", 0, 0, 0.1094], ["S", "18f", 0.0185, 0.2554, 0.3719]], "relaxed_in": "r²SCAN", "starting_structure": "a calculated one from the Materials Project"}, "values": {"magnetic_order": "ferromagnetic", "kind_of_order_is_decided_in_this_method": true, "net_moment_μB_per_formula_unit": 3.0, "magnetisation_T": 0.21, "site_moments_μB": {"Co": 1.06, "Fe": -0.07}, "spin_polarisation_at_fermi_level_percent": 100, "whole_band_gap_of_the_insulating_spin_eV": 1.64, "list_of_orders": [{"order": "parallel spins", "energy_meV_per_magnetic_atom": 0}, {"order": "spins opposed in 1/3 of the Co–Co pairs at 3.89 Å and 1/3 at 5.50 Å", "energy_meV_per_magnetic_atom": 55}, {"order": "spins opposed in 1/4 of the Co–Co pairs at 3.89 Å and half at 5.50 Å", "energy_meV_per_magnetic_atom": 56}, {"order": "spins opposed in half of the Co–Co pairs at 3.89 Å and 2/3 at 5.50 Å", "energy_meV_per_magnetic_atom": 80}]}, "ground_state": {"method": "r²SCAN", "program": "dft", "energy_above_hull_meV_per_atom": 12}, "notes_on_the_results": {"notes": ["By their coarse meshes of k-points, the list's energies can be several meV off.", "This is the lowest state found from 14 collinear starts. The list's distances and energies, per Co, are from rougher runs with fewer k-points, on the structure relaxed from parallel spins. With the two compared states relaxed and with the full k-points, the best other state lies 49 meV per Co higher. The list leaves out further states, from +81 up.", "It is a half-metal, with its gap in the minority spin."]}}